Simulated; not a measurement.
{"formula": "PtS2", "space_group": "P-3m1", "property": "electronic permittivity and Born charges", "method": {"name": "HSE06 perturbation theory, with the ions held, on the structure from r²SCAN+rVV10", "program": "dft", "known_error": "In our tests of HSE06 on 19 crystals without moments, the electronic permittivity was typically 2% from the measured one, and at worst 35% too low."}, "notes": ["The indices and the reflectance, at normal incidence, hold well below the gap and above the vibrations, and the polarisability is by Clausius and Mossotti's relation. A single permittivity is a mean over directions, and the single index and the reflectance follow from the mean electronic permittivity. The principal indices are listed lowest first, and the birefringence is their spread.", "Tensors have x along a and y in the plane of a and b, and a Born tensor is that of the atom at its site's listed position, with a row for each direction of the field.", "The structure's stability wasn't tested in HSE06.", "The values leave out spin–orbit coupling."], "caution": "Some of these results are doubtful; see the notes after them.", "values": {"electronic_permittivity": 12.9, "refractive_index": 3.59, "principal_refractive_indices": [2.793, 3.932, 3.932], "birefringence": 1.139, "reflectance_below_the_gap": 0.319, "electronic_polarisability_Å3_per_formula_unit": 10.7, "electronic_permittivity_tensor": [[15.5, 0, 0], [0, 15.5, 0], [0, 0, 7.8]], "born_charges_e": [{"site": "Pt", "mean": 2.17, "tensor": [[3.32, 0, 0], [0, 3.32, 0], [0, 0, -0.14]]}, {"site": "S", "mean": -1.08, "tensor": [[-1.66, 0, 0], [0, -1.66, 0], [0, 0, 0.07]]}]}, "structure": {"cell": {"a": 3.552, "c": 5.127}, "sites": [["Pt", "1a", 0, 0, 0], ["S", "2d", "1/3", "2/3", 0.2391]], "relaxed_in": "r²SCAN+rVV10", "starting_structure": "a measured one from the Crystallography Open Database"}, "ground_state": {"method": "r²SCAN+rVV10", "program": "dft", "energy_above_hull_meV_per_atom": 0, "magnetic_order": "none"}, "notes_on_the_results": {"notes": ["Where the gap without exact exchange is narrow or closed, as it is here, HSE06's electronic permittivity can be far off.", "The remaining notes are on the crystal's structure and ground state.", "At its size, the gap in r²SCAN+rVV10 is typically 20 to 40% too narrow, by our tests, and can be under half the real one."]}, "run_times": {"this_property": ["HSE06 single point (3 atoms, 144 k-points): 7 s on 16 vCPUs (Intel Xeon).", "HSE06 DFPT permittivity and Born charges with their ground state (3 atoms, 144 k-points, 600-point k-mesh for the field's response in a reduced basis, 4×4×4 k-mesh for the exact exchange in that response): 2.4 min on 16 vCPUs (Intel Xeon).", "Together these used 39 vCPU-minutes."]}}